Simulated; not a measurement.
{"formula": "AgGeTaO5", "space_group": "C2/c", "property": "spin–orbit splittings at the band edges", "method": {"name": "r²SCAN with spin–orbit coupling", "program": "dft", "known_error": "In our tests on 11 semiconductors with no atom heavier than tellurium, r²SCAN's split-off energies were typically 5% under the measured ones (in Carrier and Wei, arXiv:cond-mat/0403409), while its gaps are usually too narrow, and its spin splittings have had only one test against measurement (Sakano et al., arXiv:1205.3005)."}, "notes": ["The bands, and so the gap, were made self-consistent with spin–orbit coupling, with no atom moved.", "The crystal has an inversion, which with time reversal keeps every level twofold, so no band's spins are split.", "Coordinates of k are in the reciprocal axes of the conventional cell.", "The remaining notes are on the crystal's structure and ground state.", "r²SCAN puts Cu's and Ag's filled d levels too high, so such a compound's gap is typically 0.8 to 1.5 eV too narrow, and can close."], "values": {"r²SCAN_gap_without_the_coupling_eV": 2.7, "r²SCAN_gap_with_the_coupling_eV": 2.62, "valence_top_at": "near k = (0, 0.61, 0)", "conduction_bottom_at": "Γ", "valence_spin_splitting_meV": 0, "valence_spin_splitting_coefficient_α_eV_Å": 0, "conduction_spin_splitting_meV": 0, "conduction_spin_splitting_coefficient_α_eV_Å": 0}, "structure": {"cell": {"a": 6.909, "b": 9.01, "c": 7.466, "beta": 115.14}, "sites": [["Ag", "4e", 0, 0.3285, 0.25], ["Ge", "4e", 0, 0.6841, 0.25], ["Ta", "4a", 0, 0, 0], ["O", "4e", 0, 0.0629, 0.25], ["O", "8f", 0.0953, 0.2036, 0.6129], ["O", "8f", 0.199, 0.4345, 0.9091]], "relaxed_in": "r²SCAN", "starting_structure": "a calculated one from the Open Quantum Materials Database"}, "ground_state": {"method": "r²SCAN", "program": "dft", "energy_above_hull_meV_per_atom": 9, "magnetic_order": "none"}, "notes_on_the_results": {"notes": ["Without the coupling, neither edge is a threefold level that lies clear of the other bands, so no split-off energy is given."]}, "run_times": {"this_property": ["r²SCAN+SOC single point with band energies (16 atoms, 45 k-points, with a search for the band edges over many further k-points): 21 s on 16 vCPUs (AMD EPYC)."]}}